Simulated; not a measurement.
{"formula": "NbNi5Cu2", "space_group": "I4/mmm", "property": "orbital make-up of the electronic states", "method": {"name": "r²SCAN, with Löwdin's projections of the states", "program": "our DFT code", "known_error": "In our tests on 61 crystals, our DFT code and VASP agreed within 0.05 eV on a centre and 1 point on a share nine times in ten, but another choice of orbitals often changes a share by 10 to 60% of itself, and typically moves a centre by 0.1 eV, or by 0.3 for an early metal's d and 0.7 for a metal's p."}, "notes": ["Our DFT code projects the states on free atoms' orbitals, made orthogonal by Löwdin's method, and our own script averages over energy, so counts and shares are approximate.", "A shell's centre is the mean energy of the middle 80% of its filled states, over all its element's atoms, and its marks are the means around their 10% and 90% points. Its count includes its share of the bonds, so a formally empty shell has one too.", "Energies are from the Fermi level, and states are counted down to −12 eV, or −17 for Nb 4d. A shell may have gaps between its marks, so its centre is a mean and needn't be a level. Weight in a distant band can pull a mark far out, and the centre too.", "Densities of states are of both spins, and are converged to about 5%, except beside narrow peaks and in dips. Those at the Fermi level are averaged over about 0.1 eV, so beside a steep edge they take in its tail.", "The rest of the states lies in shells that aren't named, such as most elements' outer s, or in no orbital, as between the atoms. Most metals' empty p shells aren't projected on, so their neighbours' counts and shares take in part of that weight."], "structure": {"cell": {"a": 3.635, "c": 13.904}, "sites": [["Nb", "2a", 0, 0, 0], ["Ni", "2b", 0, 0, 0.5], ["Ni", "8g", 0, 0.5, 0.1273], ["Cu", "4e", 0, 0, 0.252]], "relaxed_in": "r²SCAN", "starting_structure": "a calculated one from the Alexandria database"}, "values": {"filled_shells": {"Nb 4d": {"electrons_per_atom": 4.4, "centre_eV": -3.49, "lower_mark_eV": -5.2, "upper_mark_eV": -1.2}, "Ni 3d": {"electrons_per_atom": 8.9, "centre_eV": -2.0, "lower_mark_eV": -3.9, "upper_mark_eV": -0.7}, "Cu 3d": {"electrons_per_atom": 9.8, "centre_eV": -2.88, "lower_mark_eV": -4.3, "upper_mark_eV": -1.2}}, "states_at_the_fermi_level_per_eV_per_atom": 0.43, "mean_states_per_eV_per_atom_in_ranges_from_the_fermi_level": {"−1.5 to 0 eV": 1.74, "−0.3 to 0 eV": 0.61, "0 to 0.3 eV": 0.6, "0 to 1.5 eV": 0.55}, "shares_at_the_fermi_level_percent": {"Ni 3d": 57, "Nb 4d": 12, "Cu 3d": 10, "the rest": 21}, "states_at_the_fermi_level_per_eV_per_atom_of_its_element": {"Nb 4d": 0.41, "Ni 3d": 0.4, "Cu 3d": 0.17}}, "ground_state": {"method": "r²SCAN", "program": "our DFT code", "energy_above_hull_meV_per_atom": 28, "magnetic_order": "none"}, "notes_on_the_results": {"notes": ["Within 1.5 eV of the Fermi level the density of states, per eV and atom and averaged over about 0.1 eV, is highest (2.54) at −1.30 eV. Within 1.5 eV of the Fermi level it is lowest (0.28) at +0.65 eV."]}, "run_times": {"this_property": ["Our DFT code, r²SCAN single point with density of states (8 atoms, 10×10×10 k-mesh, 19×19×19 k-mesh for the density of states): 24 s on 16 vCPUs (AMD EPYC)."]}}